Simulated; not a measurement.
{"formula": "Ti0.5Zr0.5Si2", "space_group": "Cmcm", "property": "random alloy", "of": {"alloy": "Ti1-xZrxSi2", "x": 0.5}, "method": {"name": "r²SCAN on a special quasirandom cell of 60 atoms, at 0 K and without the entropy of mixing", "program": "The DFT code, and icet 4.0 for the arrangement", "known_error": "We have no test on such alloys, and in our tests on eight alloys of two metals, the mixing energy missed the measured or fitted one by 17 meV per atom on average, and by 48 in Cu–Au."}, "notes": ["Neither end member was found to have moments, and the cell was calculated without spin.", "The distances are means over each shared site's 10 nearest atoms.", "The formation energy is relative to ω-Ti (lower in r²SCAN than its usual form), ω-Zr (lower in r²SCAN than its usual form) and diamond Si."], "values": {"mixing_energy_meV_per_atom": 29.2, "interaction_parameter_eV_per_shared_site": 0.35, "formation_energy_eV_per_atom": -0.573, "density_g_per_cm3": 4.48, "volume_Å3_per_atom": 15.54, "volume_above_vegards_law_percent": 0.7, "mean_nearest_neighbour_distances_Å": {"Ti–Si": 2.72, "Zr–Si": 2.77}}, "structure": {"cell": {"a": 3.614, "b": 14.248, "c": 3.621}, "sites": [[{"Ti": 0.5, "Zr": 0.5}, "4c", 0, 0.105, 0.25], ["Si", "4c", 0, 0.445, 0.25], ["Si", "4c", 0, 0.75, 0.25]], "relaxed_in": "r²SCAN", "starting_structure": "one between the relaxed TiSi2 and ZrSi2, both begun in the structure of TiSi2, which is a calculated one from the Materials Project"}, "ground_state": {"method": "r²SCAN", "program": "dft", "energy_above_hull_meV_per_atom": 29}, "notes_on_the_results": {"notes": ["The mixing energy takes the end members on the cell's own k-points, and would be 29.0 meV per atom with them on their usual meshes. In our tests on small cells of metals, the k-points left errors of up to 4 meV per atom in the mixing energy.", "The structure is the supercell's average, in TiSi2's symmetry, and the atoms lie up to 0.11 Å from its sites. A learned potential took the relaxation's first steps, and DFT finished it.", "Another structure of this formula, one from OQMD in space group Amm2, lies 19 meV per atom below the crystal. That structure has a formation energy of −0.592 eV per atom and 15.5 Å³ per atom, and is listed with 6 atoms in its primitive cell. On its own mesh of k-points, that structure's gap is zero in r²SCAN.", "The TiSi₂ on the hull lies 23 meV per atom below its usual form, which is in space group Fddd (COD 1532210)."]}, "run_times": {"this_property": ["r²SCAN single point, 10 runs (6 atoms): from 5 s (320 k-points, light settings) to 11 s (896 k-points) on 4 vCPUs, summing to 81 s.", "r²SCAN single point, 3 runs: from 9 s (6 atoms, 1,200 k-points) to 99 s (60 atoms, 120 k-points) on 16 vCPUs (AMD EPYC), summing to 2.0 min.", "r²SCAN relaxation, 2 runs (6 atoms): 12 s (540 k-points, 6 steps) and 12 s (384 k-points, 5 steps) on 4 vCPUs.", "r²SCAN relaxation, 2 runs (4 steps): 5 s (6 atoms, 896 k-points) and 2.1 min (60 atoms, 48 k-points) on 16 vCPUs (AMD EPYC).", "r²SCAN single point with band energies, 2 runs (6 atoms): 5 s (540 k-points, bands at 400 k-points) and 5 s (448 k-points, bands at 351 k-points) on 16 vCPUs (AMD EPYC).", "The learned potential PET-MAD, first guess at the structure, which DFT may not use (6 atoms): 11 s on 4 vCPUs (AMD EPYC).", "The learned potential PET-MAD, relaxations of the shaken end members, with the choice of their supercell (60 atoms): 35 s on 4 vCPUs (AMD EPYC).", "icet and the learned potential PET-MAD, search for a special quasirandom structure, and its relaxation to start DFT from (60 atoms): 37 s on 4 vCPUs (AMD EPYC).", "Together these used 83 vCPU-minutes.", "Its runs, timed or not, include those on its pure end members."]}}